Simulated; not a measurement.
{"formula": "ErZnTl", "space_group": "P6_3/mmc", "property": "electric field gradients and quadrupole couplings", "method": {"name": "r²SCAN", "program": "our DFT code", "known_error": "In our tests on 74 crystals, 83 quadrupole couplings of various elements lay typically 10% from the measured ones, and within 25% four times in five, though small ones can be far off."}, "notes": ["The gradients are for atoms at rest. Vzz is the tensor's principal value of largest size. A coupling is the size of eQVzz/h, for the isotope's tabulated quadrupole moment Q (Stone, IAEA, INDC(NDS)-0833, 2021).", "Spin–orbit coupling is left out, which can move the gradients at and beside Tl. In our tests it moved some heavy elements' by next to nothing, and Bi's in Bi₂Se₃ by over half.", "We haven't compared a gradient at Tl with measurement, so the known error doesn't cover it.", "In our tests on five metals of lanthanides with 4f in the core, each relaxed in both codes, our DFT code's and VASP's gradients at atoms other than the lanthanide and Pt differed by up to a quarter, and small ones and their asymmetries by more.", "Any hyperfine field from the 4f moments of Er is left out.", "The remaining notes are on the crystal's structure and ground state.", "A real form can lie above another if it is made at high pressure or temperature. DFT can also misrank two forms, as r²SCAN puts rutile above anatase, and hcp Co above bcc.", "Er is calculated as trivalent, with its 4f electrons held in the core, so their moment and levels are left out. Its PAW file is pslibrary's, regenerated with an added f projector that was set by agreement with VASP.", "The ground state's values with spin–orbit coupling are our DFT code's without it, plus the changes that VASP finds in r²SCAN, since our DFT code can't add it with our PAW files that hold 4f electrons in the core."], "caution": "Some of these results are doubtful; see the notes after them.", "structure": {"cell": {"a": 4.612, "c": 7.232}, "sites": [["Er", "2a", 0, 0, 0], ["Zn", "2c", "1/3", "2/3", 0.25], ["Tl", "2d", "1/3", "2/3", 0.75]], "relaxed_in": "r²SCAN", "starting_structure": "a calculated one from the Materials Project"}, "values": {"sites": {"Er": {"Vzz_1e21_V_per_m2": null}, "Zn": {"Vzz_1e21_V_per_m2": 5.07, "asymmetry": 0.0, "Vzz_axis": "along c", "isotope": "67Zn", "quadrupole_coupling_size_MHz": 15.0, "highest_NQR_line_MHz": 4.49}, "Tl": {"Vzz_1e21_V_per_m2": 13.8, "asymmetry": 0.0}}}, "ground_state": {"method": "r²SCAN", "program": "our DFT code", "energy_above_hull_meV_per_atom": 60, "magnetic_order_without_4f_moments": "none"}, "notes_on_the_results": {"notes": ["In 10²¹ V/m², Vzz comes out as −6.99 (asymmetry 0.00) at Er. That isn't given as a value, since the 4f electrons are frozen as a round shell, which leaves out their own gradient.", "At Tl, a coarser mesh of k-points may change the gradient by up to a quarter, or by 0.04 × 10²¹ V/m² where it is small.", "The remaining notes are on the crystal's structure and ground state.", "The crystal lies 60 meV per atom above another structure of this formula, one built by analogy with a form of ErZnGa, in space group P6_3mc."]}, "run_times": {"this_property": ["Our DFT code, r²SCAN single point with electric field gradients (6 atoms, 3,888 k-points): 11 s on 16 vCPUs (AMD EPYC).", "Our DFT code, r²SCAN single point with electric field gradients (6 atoms, 1,764 k-points): 13 s on 4 vCPUs (AMD EPYC).", "Together these used 3.8 vCPU-minutes."]}}